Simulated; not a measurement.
{"formula": "YNi2B2C", "space_group": "I4/mmm", "property": "sound speeds, the Debye temperature, and rough estimates of the thermal conductivity", "method": {"name": "Christoffel's equation for sound, starting from the crystal as relaxed in MS2", "program": "VASP 6.6.1", "run_in": "MS2", "by_quantity": ["Debye temperature, longitudinal speed of sound, transverse speed of sound: MS2, from the elastic constants"], "in_general": "The elastic constants, from strained cells in the ground state's own method, give the speeds and the Debye temperature. Cahill's model gives the conductivity of a glass, and Slack's formula a rough one for the crystal, with no scattering calculated and the anharmonicity guessed from Poisson's ratio. In our test on 51 measured crystals, with r²SCAN's elastic constants, Slack's was typically off by a factor of 2.6, either way. The ground state's own program gives the stresses. Our own scripts fit the elastic constants to them, and apply the published formulas."}, "structure": {"cell": {"a": 3.503, "c": 10.46}, "sites": [["Y", "2a", 0, 0, 0], ["Ni", "4d", 0, 0.5, 0.25], ["B", "4e", 0, 0, 0.3588], ["C", "2b", 0, 0, 0.5]], "relaxed_in": "MS2", "starting_structure": "a calculated one from the Materials Project"}, "values": {"longitudinal_sound_speed_of_a_polycrystal_in_km/s": 7.01, "shear_sound_speed_of_a_polycrystal_in_km/s": 3.69, "Debye_mean_of_the_sound_speeds_in_km/s": 4.09, "highest_sound_speed_in_any_direction_in_km/s": 7.74, "lowest_sound_speed_in_any_direction_in_km/s": 3.31, "acoustic_impedance_of_a_polycrystal_in_MRayl": 43.5, "Debye_temperature_from_the_elastic_constants_in_K": 552, "least_lattice_thermal_conductivity_at_300_K_by_Cahill's_model_in_W/(m_K)": 1.31, "lattice_thermal_conductivity_at_300_K_by_Slack's_formula_in_W/(m_K)": null}, "notes_on_the_results": {"notes": ["Sound, from the elastic constants by VASP's MS2: in a polycrystal 7.01 km/s lengthwise and 3.69 in shear, from a bulk modulus of 192 GPa, a shear modulus of 84.6 GPa and a density of 6.21 g/cm³. Its acoustic impedance is 43.5 MRayl.", "The three waves' speeds in km/s are 6.93, 4.84 and 3.31 along a; 6.94, 3.31 and 3.31 along c. Over all directions they range from 3.31 to 7.74.", "Debye temperature: 552 K, from a mean speed of 4.09 km/s, which is over the single crystal's directions and weights the slowest waves most.", "Cahill's model gives 1.31 W/(m K) at 300 K for the conductivity that its lattice would have as a glass, which is roughly the least that it could have.", "In MS2 it is a metal, whose electrons carry and scatter heat, so Slack's estimate is left out."]}, "run_times": {"this_calculation": ["The learned potential PET-OMat, finite-difference Hessian to precondition DFT's relaxation, 4 runs (6 atoms): 9 to 10 s each on 4 vCPUs, summing to 39 s.", "VASP, MS2 relaxation in a fixed cell for the elastic constants, 4 runs (6 atoms, 19×19×19 k-mesh): from 20 min (3 steps) to 72 min (7 steps) on 32 vCPUs, summing to 3.1 h.", "Together these used 99 vCPU-hours."]}}